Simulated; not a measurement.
{"material": "amorphous Al₀.₅Si₀.₅O₁.₂₇N₀.₃₂ on GaN", "family": "amorphous insulators on GaN and silicon carbide", "design": {"channel": "GaN", "host": "Al", "guest": "Si", "share": 0.5, "nitrogen": 0.2}, "what": "one periodic stack of amorphous Al₀.₅Si₀.₅O₁.₂₇N₀.₃₂ and GaN(0001), with two interfaces", "formula": "Al25Ga120H18N137O71Si25", "method": "Quenched from the melt with the learned potential PET-MAD, and partly relaxed in r²SCAN with the channel's inner planes held. The barriers use this stack's line-up, HSE06 edges for the channel, and dielectric-dependent PBE0 edges for the vibrating glass. The channel is two mirrored halves, whose backs are capped with hydrogen and face each other across a gap.", "check_against_measurements": {"summary": "Barriers for holes were compared with 18 photoemission values from three groups, mostly of simple oxides on GaN. A change of insulator within one group's values was 0.63 eV off, against 1.03 eV for predicting no change, but among the metal oxides alone it was hardly better than predicting no change. Barriers for electrons failed the same check (1.6 eV off, no better than no change), and oxynitrides, the interface's own dipole and the other properties are unchecked.", "properties": {"barrier for holes": {"bar": "missed, with an error in a change of 0.63 eV, where 0.5 was allowed and predicting no change gives 1.03", "least_change_taken_as_resolved": "0.65 eV"}}, "failed": {"barrier for electrons": "an error in a change of 1.63 eV, against a bar of 0.50 and 1.60 for predicting no change"}}, "known_limit": "Against 12 measured cases on GaN and SiC, ten of this method's conduction edges were within about 0.8 eV, as often high as low. MgO's was about 3 eV too low, and that of an oxide of Al and Ti 1.5 eV too high. So a change in the barrier for electrons between insulators was no better than predicting none.", "caveats": ["By our own rule, a cell is partly crystallised if its cations' strongest Bragg peak is over half a perfect crystal's. Glassy ones have 0.15 to 0.4 of it, and some lie between.", "The hybrid's gaps of these glasses can miss those of real films by about 2 eV either way. Silica's is 9.9 eV against a measured 8.9 (Afanas'ev and Stesmans, 2000), and MgO's barriers on GaN are 2.3 eV for holes and 0.1 for electrons, against a measured 1.2 and 2.8 (Supardan and colleagues, 2019)."], "against_photoemission": "This very pair wasn't compared. In the check's Al₂O₃ on GaN, the insulator's conduction edge over the channel's valence edge is 0.13 eV above the median of 3 series of measurements (whose values span 0.8 eV), and the barrier for holes is within 0.1 eV of the median of 2 series of measurements (whose values span 0.8 eV). In the check's Al₀.₆₄Ti₀.₃₆O₁.₆₈ on GaN, the insulator's conduction edge over the channel's valence edge is 1.55 eV above one group's measured value, and the barrier for holes is 0.66 eV above one group's measured value. In the check's SiO₂ on GaN, the barrier for holes is within 0.1 eV of the median of 2 series of measurements (whose values span 1.2 eV). Nitrogen moves the valence edge, and this design may miss by another amount.", "quench_ps": 13.8, "partly_crystallised": false, "strongest_bragg_peak_of_the_cations": 0.191, "barriers_ev": {"electrons": 2.696, "holes": 1.042}, "r2scan_gap_at_one_k_point_ev": 0.855, "largest_force_left_ev_angstrom": 0.101, "structure_from_learned_potential": {"lattice_angstrom": [[9.567, 5.524, 0.0], [-9.567, 5.524, 0.0], [0.0, 0.0, 47.353]], "sites_fractional": [["Ga", 0.0016, 0.5119, 0.5902], ["Ga", 0.175, 0.8421, 0.5916], ["Ga", 0.0033, 0.0121, 0.5912], ["Ga", 0.1775, 0.3441, 0.5944], ["Ga", 0.334, 0.6687, 0.5911], ["Ga", 0.3339, 0.1761, 0.5934], ["Ga", 0.5057, 0.516, 0.5945], ["Ga", 0.669, 0.8392, 0.5908], ["Ga", 0.5062, 0.0168, 0.59], ["Ga", 0.6776, 0.3478, 0.5941], ["Ga", 0.832, 0.6753, 0.5925], ["Ga", 0.8331, 0.1726, 0.5897], ["N", 0.1713, 0.6758, 0.5772], ["N", 0.3359, 0.0103, 0.5786], ["N", 0.17, 0.1767, 0.5786], ["N", 0.3379, 0.5063, 0.578], ["N", 0.5018, 0.8426, 0.5808], ["N", 0.505, 0.3441, 0.5818], ["N", 0.6678, 0.6761, 0.5775], ["N", 0.832, 0.0051, 0.5773], ["N", 0.6718, 0.179, 0.5771], ["N", 0.8367, 0.5117, 0.5775], ["N", 0.0058, 0.8428, 0.5807], ["N", 0.0056, 0.3415, 0.5814], ["Ga", 0.1673, 0.668, 0.5368], ["Ga", 0.333, 0.0014, 0.5374], ["Ga", 0.1677, 0.1685, 0.5377], ["Ga", 0.3342, 0.5001, 0.5376], ["Ga", 0.5002, 0.8341, 0.5378], ["Ga", 0.5012, 0.3353, 0.5391], ["Ga", 0.6663, 0.6667, 0.5372], ["Ga", 0.8329, 0.9999, 0.5367], ["Ga", 0.6675, 0.1689, 0.5367], ["Ga", 0.8328, 0.5009, 0.5372], ["Ga", 0.0004, 0.8338, 0.5382], ["Ga", 0.0022, 0.3348, 0.5382], ["N", 0.0, 0.5, 0.5242], ["N", 0.1667, 0.8333, 0.5242], ["N", 0.0, 0.0, 0.5242], ["N", 0.1667, 0.3333, 0.5242], ["N", 0.3333, 0.6667, 0.5242], ["N", 0.3333, 0.1667, 0.5242], ["N", 0.5, 0.5, 0.5242], ["N", 0.6667, 0.8333, 0.5242], ["N", 0.5, 0.0, 0.5242], ["N", 0.6667, 0.3333, 0.5242], ["N", 0.8333, 0.6667, 0.5242], ["N", 0.8333, 0.1667, 0.5242], ["Ga", 0.0, 0.5, 0.4828], ["Ga", 0.1667, 0.8333, 0.4828], ["Ga", 0.0, 0.0, 0.4828], ["Ga", 0.1667, 0.3333, 0.4828], ["Ga", 0.3333, 0.6667, 0.4828], ["Ga", 0.3333, 0.1667, 0.4828], ["Ga", 0.5, 0.5, 0.4828], ["Ga", 0.6667, 0.8333, 0.4828], ["Ga", 0.5, 0.0, 0.4828], ["Ga", 0.6667, 0.3333, 0.4828], ["Ga", 0.8333, 0.6667, 0.4828], ["Ga", 0.8333, 0.1667, 0.4828], ["N", 0.1667, 0.6667, 0.4693], ["N", 0.3333, 1.0, 0.4693], ["N", 0.1667, 0.1667, 0.4693], ["N", 0.3333, 0.5, 0.4693], ["N", 0.5, 0.8333, 0.4693], ["N", 0.5, 0.3333, 0.4693], ["N", 0.6667, 0.6667, 0.4693], ["N", 0.8333, 1.0, 0.4693], ["N", 0.6667, 0.1667, 0.4693], ["N", 0.8333, 0.5, 0.4693], ["N", 0.0, 0.8333, 0.4693], ["N", 1.0, 0.3333, 0.4693], ["Ga", 0.1667, 0.6667, 0.428], ["Ga", 0.3333, 1.0, 0.428], ["Ga", 0.1667, 0.1667, 0.428], ["Ga", 0.3333, 0.5, 0.428], ["Ga", 0.5, 0.8333, 0.428], ["Ga", 0.5, 0.3333, 0.428], ["Ga", 0.6667, 0.6667, 0.428], ["Ga", 0.8333, 1.0, 0.428], ["Ga", 0.6667, 0.1667, 0.428], ["Ga", 0.8333, 0.5, 0.428], ["Ga", 0.0, 0.8333, 0.428], ["Ga", 1.0, 0.3333, 0.428], ["N", 0.0, 0.5, 0.4145], ["N", 0.1667, 0.8333, 0.4145], ["N", 0.0, 0.0, 0.4145], ["N", 0.1667, 0.3333, 0.4145], ["N", 0.3333, 0.6667, 0.4145], ["N", 0.3333, 0.1667, 0.4145], ["N", 0.5, 0.5, 0.4145], ["N", 0.6667, 0.8333, 0.4145], ["N", 0.5, 0.0, 0.4145], ["N", 0.6667, 0.3333, 0.4145], ["N", 0.8333, 0.6667, 0.4145], ["N", 0.8333, 0.1667, 0.4145], ["Ga", 0.0, 0.5, 0.3731], ["Ga", 0.1667, 0.8333, 0.3731], ["Ga", 0.0, 0.0, 0.3731], ["Ga", 0.1667, 0.3333, 0.3731], ["Ga", 0.3333, 0.6667, 0.3731], ["Ga", 0.3333, 0.1667, 0.3731], ["Ga", 0.5, 0.5, 0.3731], ["Ga", 0.6667, 0.8333, 0.3731], ["Ga", 0.5, 0.0, 0.3731], ["Ga", 0.6667, 0.3333, 0.3731], ["Ga", 0.8333, 0.6667, 0.3731], ["Ga", 0.8333, 0.1667, 0.3731], ["N", 0.1667, 0.6667, 0.3596], ["N", 0.3333, 1.0, 0.3596], ["N", 0.1667, 0.1667, 0.3596], ["N", 0.3333, 0.5, 0.3596], ["N", 0.5, 0.8333, 0.3596], ["N", 0.5, 0.3333, 0.3596], ["N", 0.6667, 0.6667, 0.3596], ["N", 0.8333, 1.0, 0.3596], ["N", 0.6667, 0.1667, 0.3596], ["N", 0.8333, 0.5, 0.3596], ["N", 0.0, 0.8333, 0.3596], ["N", 1.0, 0.3333, 0.3596], ["H", 0.3333, 1.0, 0.3381], ["H", 0.1667, 0.1667, 0.3381], ["H", 0.3333, 0.5, 0.3381], ["H", 0.5, 0.8333, 0.3381], ["H", 0.6667, 0.6667, 0.3381], ["H", 0.6667, 0.1667, 0.3381], ["H", 0.8333, 0.5, 0.3381], ["H", 0.0, 0.8333, 0.3381], ["H", 1.0, 0.3333, 0.3381], ["Ga", 0.0049, 0.4981, 0.9954], ["Ga", 0.1588, 0.8236, 0.9974], ["Ga", 0.9972, 0.9923, 0.0024], ["Ga", 0.1578, 0.3219, 0.001], ["Ga", 0.3238, 0.6583, 0.0028], ["Ga", 0.3309, 0.1595, 0.0006], ["Ga", 0.4935, 0.4898, 0.002], ["Ga", 0.6625, 0.8277, 0.0059], ["Ga", 0.5026, 0.9933, 0.998], ["Ga", 0.6585, 0.322, 0.9942], ["Ga", 0.8257, 0.6579, 0.0007], ["Ga", 0.8306, 0.1669, 0.9996], ["N", 0.1613, 0.6638, 0.0142], ["N", 0.3315, 0.9897, 0.0114], ["N", 0.1628, 0.1587, 0.0152], ["N", 0.3262, 0.4904, 0.0133], ["N", 0.4961, 0.826, 0.0149], ["N", 0.4987, 0.3254, 0.0134], ["N", 0.6619, 0.6607, 0.0147], ["N", 0.8302, 0.9969, 0.0125], ["N", 0.6628, 0.1623, 0.0131], ["N", 0.8295, 0.4913, 0.01], ["N", 0.9923, 0.824, 0.014], ["N", 0.9956, 0.3278, 0.0139], ["Ga", 0.1644, 0.6661, 0.0547], ["Ga", 0.333, 0.9976, 0.0536], ["Ga", 0.1671, 0.1664, 0.0556], ["Ga", 0.3321, 0.4984, 0.0551], ["Ga", 0.4986, 0.8336, 0.0558], ["Ga", 0.5009, 0.3311, 0.0544], ["Ga", 0.6668, 0.6652, 0.056], ["Ga", 0.8344, 0.0019, 0.0553], ["Ga", 0.6659, 0.1669, 0.0539], ["Ga", 0.833, 0.4969, 0.0529], ["Ga", 0.9998, 0.8316, 0.055], ["Ga", 0.9995, 0.3336, 0.0545], ["N", 0.0, 0.5, 0.0684], ["N", 0.1667, 0.8333, 0.0684], ["N", 0.0, 0.0, 0.0684], ["N", 0.1667, 0.3333, 0.0684], ["N", 0.3333, 0.6667, 0.0684], ["N", 0.3333, 0.1667, 0.0684], ["N", 0.5, 0.5, 0.0684], ["N", 0.6667, 0.8333, 0.0684], ["N", 0.5, 0.0, 0.0684], ["N", 0.6667, 0.3333, 0.0684], ["N", 0.8333, 0.6667, 0.0684], ["N", 0.8333, 0.1667, 0.0684], ["Ga", 0.0, 0.5, 0.1097], ["Ga", 0.1667, 0.8333, 0.1097], ["Ga", 0.0, 0.0, 0.1097], ["Ga", 0.1667, 0.3333, 0.1097], ["Ga", 0.3333, 0.6667, 0.1097], ["Ga", 0.3333, 0.1667, 0.1097], ["Ga", 0.5, 0.5, 0.1097], ["Ga", 0.6667, 0.8333, 0.1097], ["Ga", 0.5, 0.0, 0.1097], ["Ga", 0.6667, 0.3333, 0.1097], ["Ga", 0.8333, 0.6667, 0.1097], ["Ga", 0.8333, 0.1667, 0.1097], ["N", 0.1667, 0.6667, 0.1232], ["N", 0.3333, 1.0, 0.1232], ["N", 0.1667, 0.1667, 0.1232], ["N", 0.3333, 0.5, 0.1232], ["N", 0.5, 0.8333, 0.1232], ["N", 0.5, 0.3333, 0.1232], ["N", 0.6667, 0.6667, 0.1232], ["N", 0.8333, 1.0, 0.1232], ["N", 0.6667, 0.1667, 0.1232], ["N", 0.8333, 0.5, 0.1232], ["N", 0.0, 0.8333, 0.1232], ["N", 1.0, 0.3333, 0.1232], ["Ga", 0.1667, 0.6667, 0.1645], ["Ga", 0.3333, 1.0, 0.1645], ["Ga", 0.1667, 0.1667, 0.1645], ["Ga", 0.3333, 0.5, 0.1645], ["Ga", 0.5, 0.8333, 0.1645], ["Ga", 0.5, 0.3333, 0.1645], ["Ga", 0.6667, 0.6667, 0.1645], ["Ga", 0.8333, 1.0, 0.1645], ["Ga", 0.6667, 0.1667, 0.1645], ["Ga", 0.8333, 0.5, 0.1645], ["Ga", 0.0, 0.8333, 0.1645], ["Ga", 1.0, 0.3333, 0.1645], ["N", 0.0, 0.5, 0.1781], ["N", 0.1667, 0.8333, 0.1781], ["N", 0.0, 0.0, 0.1781], ["N", 0.1667, 0.3333, 0.1781], ["N", 0.3333, 0.6667, 0.1781], ["N", 0.3333, 0.1667, 0.1781], ["N", 0.5, 0.5, 0.1781], ["N", 0.6667, 0.8333, 0.1781], ["N", 0.5, 0.0, 0.1781], ["N", 0.6667, 0.3333, 0.1781], ["N", 0.8333, 0.6667, 0.1781], ["N", 0.8333, 0.1667, 0.1781], ["Ga", 0.0, 0.5, 0.2194], ["Ga", 0.1667, 0.8333, 0.2194], ["Ga", 0.0, 0.0, 0.2194], ["Ga", 0.1667, 0.3333, 0.2194], ["Ga", 0.3333, 0.6667, 0.2194], ["Ga", 0.3333, 0.1667, 0.2194], ["Ga", 0.5, 0.5, 0.2194], ["Ga", 0.6667, 0.8333, 0.2194], ["Ga", 0.5, 0.0, 0.2194], ["Ga", 0.6667, 0.3333, 0.2194], ["Ga", 0.8333, 0.6667, 0.2194], ["Ga", 0.8333, 0.1667, 0.2194], ["N", 0.1667, 0.6667, 0.2329], ["N", 0.3333, 1.0, 0.2329], ["N", 0.1667, 0.1667, 0.2329], ["N", 0.3333, 0.5, 0.2329], ["N", 0.5, 0.8333, 0.2329], ["N", 0.5, 0.3333, 0.2329], ["N", 0.6667, 0.6667, 0.2329], ["N", 0.8333, 1.0, 0.2329], ["N", 0.6667, 0.1667, 0.2329], ["N", 0.8333, 0.5, 0.2329], ["N", 0.0, 0.8333, 0.2329], ["N", 1.0, 0.3333, 0.2329], ["H", 0.3333, 1.0, 0.2544], ["H", 0.1667, 0.1667, 0.2544], ["H", 0.3333, 0.5, 0.2544], ["H", 0.5, 0.8333, 0.2544], ["H", 0.6667, 0.6667, 0.2544], ["H", 0.6667, 0.1667, 0.2544], ["H", 0.8333, 0.5, 0.2544], ["H", 0.0, 0.8333, 0.2544], ["H", 1.0, 0.3333, 0.2544], ["O", 0.5631, 0.0638, 0.8569], ["N", 0.0142, 0.5842, 0.7737], ["O", 0.175, 0.5594, 0.7268], ["O", 0.7081, 0.0493, 0.7215], ["Si", 0.8452, 0.2023, 0.8904], ["O", 0.5221, 0.5693, 0.7264], ["Al", 0.0167, 0.1771, 0.6883], ["Si", 0.8144, 0.0062, 0.7342], ["N", 0.6851, 0.1501, 0.9081], ["Al", 0.2759, 0.3926, 0.7707], ["Al", 0.3214, 0.5794, 0.8504], ["O", 0.2334, 0.5225, 0.7747], ["Al", 0.7599, 0.9141, 0.8611], ["O", 0.2934, 0.1413, 0.6311], ["N", 0.4237, 0.5555, 0.8819], ["N", 0.4062, 0.3633, 0.6721], ["N", 0.7471, 0.5826, 0.7364], ["N", 0.3941, 0.7709, 0.8629], ["O", 0.5189, 0.4942, 0.9643], ["O", 0.2313, 0.3645, 0.6321], ["O", 0.855, 0.4809, 0.917], ["O", 0.9685, 0.2404, 0.912], ["O", 0.1033, 0.7886, 0.9605], ["O", 0.8227, 0.5412, 0.8152], ["Al", 0.0133, 0.3696, 0.841], ["O", 0.9701, 0.2468, 0.8155], ["O", 0.6099, 0.7538, 0.9483], ["Al", 0.2492, 0.3943, 0.8917], ["O", 0.9757, 0.0546, 0.627], ["Si", 0.168, 0.5137, 0.6943], ["Al", 0.7941, 0.6219, 0.8438], ["Si", 0.1491, 0.1266, 0.9505], ["O", 0.4545, 0.0355, 0.7696], ["Al", 0.5978, 0.5365, 0.7594], ["O", 0.2809, 0.6275, 0.6283], ["O", 0.9288, 0.6519, 0.8696], ["O", 0.6824, 0.6882, 0.6813], ["O", 0.933, 0.8111, 0.9113], ["O", 0.0456, 0.7688, 0.8182], ["O", 0.8461, 0.0911, 0.8685], ["O", 0.857, 0.0479, 0.6748], ["O", 0.5774, 0.3014, 0.8893], ["Al", 0.9791, 0.1242, 0.7957], ["Si", 0.6957, 0.6802, 0.7161], ["O", 0.4095, 0.9708, 0.7166], ["O", 0.984, 0.1078, 0.7242], ["Si", 0.9691, 0.8181, 0.8787], ["O", 0.0509, 0.712, 0.7258], ["O", 0.2075, 0.4488, 0.9227], ["O", 0.6501, 0.8234, 0.8892], ["O", 0.4212, 0.8894, 0.8135], ["Al", 0.9699, 0.5369, 0.8902], ["Si", 0.056, 0.705, 0.6926], ["Al", 0.701, 0.8308, 0.7724], ["O", 0.3619, 0.0966, 0.6769], ["O", 0.3846, 0.5559, 0.8199], ["O", 0.3526, 0.7014, 0.9648], ["N", 0.6386, 0.2754, 0.9549], ["Si", 0.1761, 0.6701, 0.642], ["Si", 0.8318, 0.0138, 0.6424], ["N", 0.237, 0.0452, 0.7343], ["N", 0.509, 0.5803, 0.6328], ["O", 0.293, 0.1505, 0.9632], ["O", 0.5483, 0.8405, 0.7709], ["Si", 0.2944, 0.9853, 0.7615], ["Si", 0.6348, 0.6166, 0.9456], ["Al", 0.6807, 0.3861, 0.9226], ["Al", 0.5109, 0.4405, 0.8815], ["Al", 0.0311, 0.3288, 0.9435], ["O", 0.2345, 0.8374, 0.6314], ["O", 0.7966, 0.681, 0.9599], ["O", 0.3302, 0.2872, 0.8826], ["Al", 0.2489, 0.0933, 0.8911], ["O", 0.1578, 0.8733, 0.6853], ["N", 0.74, 0.3536, 0.6317], ["N", 0.7896, 0.6487, 0.6307], ["O", 0.1139, 0.2467, 0.963], ["O", 0.7727, 0.1184, 0.6292], ["Al", 0.1532, 0.154, 0.7398], ["O", 0.059, 0.3513, 0.6886], ["O", 0.6239, 0.5252, 0.916], ["O", 0.6447, 0.8915, 0.8333], ["N", 0.5642, 0.9813, 0.9599], ["O", 0.1695, 0.4199, 0.8608], ["N", 0.4106, 0.7704, 0.9166], ["Al", 0.389, 0.4381, 0.7055], ["Al", 0.9241, 0.6609, 0.7519], ["Al", 0.5255, 0.5416, 0.8132], ["O", 0.1464, 0.6625, 0.9022], ["O", 0.6518, 0.666, 0.7885], ["O", 0.2812, 0.7905, 0.7642], ["Al", 0.2129, 0.6049, 0.9359], ["O", 0.9044, 0.3573, 0.8715], ["O", 0.4716, 0.9044, 0.6695], ["Si", 0.4972, 0.8154, 0.9476], ["O", 0.2082, 0.9845, 0.7885], ["O", 0.2762, 0.3362, 0.7327], ["N", 0.3698, 0.0207, 0.8951], ["O", 0.9053, 0.6152, 0.6786], ["Si", 0.4847, 0.7269, 0.8896], ["O", 0.9892, 0.9856, 0.8113], ["O", 0.0167, 0.5816, 0.6277], ["O", 0.1167, 0.9495, 0.8711], ["O", 0.4504, 0.425, 0.781], ["O", 0.0095, 0.978, 0.9622], ["O", 0.1521, 0.1448, 0.6802], ["N", 0.7464, 0.8315, 0.7331], ["Si", 0.2852, 0.991, 0.7048], ["Si", 0.5121, 0.9105, 0.8416], ["Si", 0.4409, 0.8861, 0.78], ["N", 0.1518, 0.6378, 0.6767], ["Si", 0.6744, 0.6827, 0.6465], ["O", 0.1494, 0.1156, 0.9172], ["Al", 0.309, 0.8273, 0.8936], ["O", 0.5204, 0.0848, 0.6278], ["O", 0.9505, 0.8119, 0.7705], ["O", 0.0608, 0.5398, 0.8296], ["Al", 0.3831, 0.9718, 0.6519], ["Si", 0.0436, 0.8877, 0.7981], ["O", 0.6061, 0.5196, 0.846], ["N", 0.0694, 0.4915, 0.9602], ["Si", 0.9897, 0.6023, 0.8087], ["O", 0.8359, 0.1914, 0.9599], ["Al", 0.9711, 0.8097, 0.9464], ["Al", 0.8472, 0.5348, 0.646], ["Si", 0.2966, 0.1948, 0.6631], ["Si", 0.5418, 0.1295, 0.8873], ["Si", 0.6767, 0.1921, 0.6444], ["Al", 0.5697, 0.0144, 0.698], ["O", 0.6607, 0.1711, 0.6773], ["O", 0.8413, 0.8037, 0.8567], ["O", 0.8341, 0.021, 0.7701], ["O", 0.1367, 0.212, 0.7743], ["Si", 0.6787, 0.1486, 0.9457], ["O", 0.3222, 0.5296, 0.6827], ["Si", 0.1668, 0.6072, 0.7597], ["Si", 0.3643, 0.4673, 0.6515], ["O", 0.7108, 0.8495, 0.6336]]}, "structure_after_r2scan": {"lattice_angstrom": [[9.567, 5.524, 0.0], [-9.567, 5.524, 0.0], [0.0, 0.0, 47.353]], "sites_fractional": [["Ga", 0.0028, 0.5113, 0.5904], ["Ga", 0.1766, 0.8417, 0.5921], ["Ga", 0.0048, 0.0113, 0.5916], ["Ga", 0.1789, 0.3432, 0.5948], ["Ga", 0.3347, 0.6675, 0.5914], ["Ga", 0.335, 0.1752, 0.5935], ["Ga", 0.5066, 0.5152, 0.5948], ["Ga", 0.6701, 0.8383, 0.5915], ["Ga", 0.5074, 0.0159, 0.5902], ["Ga", 0.6786, 0.3462, 0.5944], ["Ga", 0.8329, 0.6738, 0.593], ["Ga", 0.8343, 0.1717, 0.5902], ["N", 0.1722, 0.6755, 0.5774], ["N", 0.3374, 0.0094, 0.5787], ["N", 0.1709, 0.1761, 0.5786], ["N", 0.3391, 0.5057, 0.5781], ["N", 0.503, 0.8417, 0.5809], ["N", 0.5064, 0.3434, 0.5818], ["N", 0.669, 0.6756, 0.5778], ["N", 0.8329, 0.0044, 0.5776], ["N", 0.6732, 0.178, 0.5773], ["N", 0.8378, 0.5106, 0.5777], ["N", 0.007, 0.842, 0.5808], ["N", 0.0066, 0.3408, 0.5815], ["Ga", 0.1674, 0.668, 0.537], ["Ga", 0.3331, 0.0014, 0.5375], ["Ga", 0.1678, 0.1685, 0.5379], ["Ga", 0.3343, 0.4999, 0.5377], ["Ga", 0.5004, 0.834, 0.538], ["Ga", 0.5013, 0.3353, 0.5393], ["Ga", 0.6664, 0.6668, 0.5374], ["Ga", 0.8329, 0.9999, 0.5369], ["Ga", 0.6677, 0.169, 0.5369], ["Ga", 0.8329, 0.5009, 0.5374], ["Ga", 0.0006, 0.8339, 0.5384], ["Ga", 0.0022, 0.3347, 0.5383], ["N", 0.0, 0.5, 0.5242], ["N", 0.1667, 0.8333, 0.5242], ["N", 0.0, 0.0, 0.5242], ["N", 0.1667, 0.3333, 0.5242], ["N", 0.3333, 0.6667, 0.5242], ["N", 0.3333, 0.1667, 0.5242], ["N", 0.5, 0.5, 0.5242], ["N", 0.6667, 0.8333, 0.5242], ["N", 0.5, 0.0, 0.5242], ["N", 0.6667, 0.3333, 0.5242], ["N", 0.8333, 0.6667, 0.5242], ["N", 0.8333, 0.1667, 0.5242], ["Ga", 0.0, 0.5, 0.4828], ["Ga", 0.1667, 0.8333, 0.4828], ["Ga", 0.0, 0.0, 0.4828], ["Ga", 0.1667, 0.3333, 0.4828], ["Ga", 0.3333, 0.6667, 0.4828], ["Ga", 0.3333, 0.1667, 0.4828], ["Ga", 0.5, 0.5, 0.4828], ["Ga", 0.6667, 0.8333, 0.4828], ["Ga", 0.5, 0.0, 0.4828], ["Ga", 0.6667, 0.3333, 0.4828], ["Ga", 0.8333, 0.6667, 0.4828], ["Ga", 0.8333, 0.1667, 0.4828], ["N", 0.1667, 0.6667, 0.4693], ["N", 0.3333, 1.0, 0.4693], ["N", 0.1667, 0.1667, 0.4693], ["N", 0.3333, 0.5, 0.4693], ["N", 0.5, 0.8333, 0.4693], ["N", 0.5, 0.3333, 0.4693], ["N", 0.6667, 0.6667, 0.4693], ["N", 0.8333, 1.0, 0.4693], ["N", 0.6667, 0.1667, 0.4693], ["N", 0.8333, 0.5, 0.4693], ["N", 0.0, 0.8333, 0.4693], ["N", 1.0, 0.3333, 0.4693], ["Ga", 0.1667, 0.6667, 0.428], ["Ga", 0.3333, 1.0, 0.428], ["Ga", 0.1667, 0.1667, 0.428], ["Ga", 0.3333, 0.5, 0.428], ["Ga", 0.5, 0.8333, 0.428], ["Ga", 0.5, 0.3333, 0.428], ["Ga", 0.6667, 0.6667, 0.428], ["Ga", 0.8333, 1.0, 0.428], ["Ga", 0.6667, 0.1667, 0.428], ["Ga", 0.8333, 0.5, 0.428], ["Ga", 0.0, 0.8333, 0.428], ["Ga", 1.0, 0.3333, 0.428], ["N", 0.0, 0.5, 0.4145], ["N", 0.1667, 0.8333, 0.4145], ["N", 0.0, 0.0, 0.4145], ["N", 0.1667, 0.3333, 0.4145], ["N", 0.3333, 0.6667, 0.4145], ["N", 0.3333, 0.1667, 0.4145], ["N", 0.5, 0.5, 0.4145], ["N", 0.6667, 0.8333, 0.4145], ["N", 0.5, 0.0, 0.4145], ["N", 0.6667, 0.3333, 0.4145], ["N", 0.8333, 0.6667, 0.4145], ["N", 0.8333, 0.1667, 0.4145], ["Ga", 0.0, 0.5, 0.3731], ["Ga", 0.1667, 0.8333, 0.3731], ["Ga", 0.0, 0.0, 0.3731], ["Ga", 0.1667, 0.3333, 0.3731], ["Ga", 0.3333, 0.6667, 0.3731], ["Ga", 0.3333, 0.1667, 0.3731], ["Ga", 0.5, 0.5, 0.3731], ["Ga", 0.6667, 0.8333, 0.3731], ["Ga", 0.5, 0.0, 0.3731], ["Ga", 0.6667, 0.3333, 0.3731], ["Ga", 0.8333, 0.6667, 0.3731], ["Ga", 0.8333, 0.1667, 0.3731], ["N", 0.1667, 0.6667, 0.3596], ["N", 0.3333, 1.0, 0.3596], ["N", 0.1667, 0.1667, 0.3596], ["N", 0.3333, 0.5, 0.3596], ["N", 0.5, 0.8333, 0.3596], ["N", 0.5, 0.3333, 0.3596], ["N", 0.6667, 0.6667, 0.3596], ["N", 0.8333, 1.0, 0.3596], ["N", 0.6667, 0.1667, 0.3596], ["N", 0.8333, 0.5, 0.3596], ["N", 0.0, 0.8333, 0.3596], ["N", 1.0, 0.3333, 0.3596], ["H", 0.3333, 1.0, 0.3381], ["H", 0.1667, 0.1667, 0.3381], ["H", 0.3333, 0.5, 0.3381], ["H", 0.5, 0.8333, 0.3381], ["H", 0.6667, 0.6667, 0.3381], ["H", 0.6667, 0.1667, 0.3381], ["H", 0.8333, 0.5, 0.3381], ["H", 0.0, 0.8333, 0.3381], ["H", 1.0, 0.3333, 0.3381], ["Ga", 0.0053, 0.4975, 0.9954], ["Ga", 0.1583, 0.8232, 0.9978], ["Ga", 0.9972, 0.9923, 0.0024], ["Ga", 0.1574, 0.3219, 0.0009], ["Ga", 0.3233, 0.6578, 0.0028], ["Ga", 0.3306, 0.1593, 0.0006], ["Ga", 0.4939, 0.4896, 0.0019], ["Ga", 0.6619, 0.8273, 0.005], ["Ga", 0.5025, 0.9927, 0.9983], ["Ga", 0.6587, 0.3213, 0.9943], ["Ga", 0.8259, 0.6579, 0.0008], ["Ga", 0.8301, 0.1665, 0.9998], ["N", 0.1614, 0.6635, 0.0144], ["N", 0.3315, 0.9898, 0.0116], ["N", 0.1627, 0.1587, 0.0153], ["N", 0.3263, 0.4902, 0.0133], ["N", 0.4961, 0.8255, 0.015], ["N", 0.4986, 0.3251, 0.0134], ["N", 0.662, 0.661, 0.0146], ["N", 0.8298, 0.9963, 0.0126], ["N", 0.6625, 0.1617, 0.0133], ["N", 0.8295, 0.4913, 0.0101], ["N", 0.9922, 0.8242, 0.0142], ["N", 0.9955, 0.3271, 0.0141], ["Ga", 0.1644, 0.6662, 0.0546], ["Ga", 0.333, 0.9977, 0.0535], ["Ga", 0.167, 0.1665, 0.0555], ["Ga", 0.332, 0.4983, 0.0549], ["Ga", 0.4988, 0.8335, 0.0557], ["Ga", 0.5009, 0.3312, 0.0543], ["Ga", 0.6668, 0.6654, 0.0558], ["Ga", 0.8341, 0.0016, 0.0551], ["Ga", 0.6658, 0.1669, 0.054], ["Ga", 0.833, 0.497, 0.0528], ["Ga", 0.9997, 0.8316, 0.055], ["Ga", 0.9995, 0.3336, 0.0545], ["N", 0.0, 0.5, 0.0684], ["N", 0.1667, 0.8333, 0.0684], ["N", 0.0, 0.0, 0.0684], ["N", 0.1667, 0.3333, 0.0684], ["N", 0.3333, 0.6667, 0.0684], ["N", 0.3333, 0.1667, 0.0684], ["N", 0.5, 0.5, 0.0684], ["N", 0.6667, 0.8333, 0.0684], ["N", 0.5, 0.0, 0.0684], ["N", 0.6667, 0.3333, 0.0684], ["N", 0.8333, 0.6667, 0.0684], ["N", 0.8333, 0.1667, 0.0684], ["Ga", 0.0, 0.5, 0.1097], ["Ga", 0.1667, 0.8333, 0.1097], ["Ga", 0.0, 0.0, 0.1097], ["Ga", 0.1667, 0.3333, 0.1097], ["Ga", 0.3333, 0.6667, 0.1097], ["Ga", 0.3333, 0.1667, 0.1097], ["Ga", 0.5, 0.5, 0.1097], ["Ga", 0.6667, 0.8333, 0.1097], ["Ga", 0.5, 0.0, 0.1097], ["Ga", 0.6667, 0.3333, 0.1097], ["Ga", 0.8333, 0.6667, 0.1097], ["Ga", 0.8333, 0.1667, 0.1097], ["N", 0.1667, 0.6667, 0.1232], ["N", 0.3333, 1.0, 0.1232], ["N", 0.1667, 0.1667, 0.1232], ["N", 0.3333, 0.5, 0.1232], ["N", 0.5, 0.8333, 0.1232], ["N", 0.5, 0.3333, 0.1232], ["N", 0.6667, 0.6667, 0.1232], ["N", 0.8333, 1.0, 0.1232], ["N", 0.6667, 0.1667, 0.1232], ["N", 0.8333, 0.5, 0.1232], ["N", 0.0, 0.8333, 0.1232], ["N", 1.0, 0.3333, 0.1232], ["Ga", 0.1667, 0.6667, 0.1645], ["Ga", 0.3333, 1.0, 0.1645], ["Ga", 0.1667, 0.1667, 0.1645], ["Ga", 0.3333, 0.5, 0.1645], ["Ga", 0.5, 0.8333, 0.1645], ["Ga", 0.5, 0.3333, 0.1645], ["Ga", 0.6667, 0.6667, 0.1645], ["Ga", 0.8333, 1.0, 0.1645], ["Ga", 0.6667, 0.1667, 0.1645], ["Ga", 0.8333, 0.5, 0.1645], ["Ga", 0.0, 0.8333, 0.1645], ["Ga", 1.0, 0.3333, 0.1645], ["N", 0.0, 0.5, 0.1781], ["N", 0.1667, 0.8333, 0.1781], ["N", 0.0, 0.0, 0.1781], ["N", 0.1667, 0.3333, 0.1781], ["N", 0.3333, 0.6667, 0.1781], ["N", 0.3333, 0.1667, 0.1781], ["N", 0.5, 0.5, 0.1781], ["N", 0.6667, 0.8333, 0.1781], ["N", 0.5, 0.0, 0.1781], ["N", 0.6667, 0.3333, 0.1781], ["N", 0.8333, 0.6667, 0.1781], ["N", 0.8333, 0.1667, 0.1781], ["Ga", 0.0, 0.5, 0.2194], ["Ga", 0.1667, 0.8333, 0.2194], ["Ga", 0.0, 0.0, 0.2194], ["Ga", 0.1667, 0.3333, 0.2194], ["Ga", 0.3333, 0.6667, 0.2194], ["Ga", 0.3333, 0.1667, 0.2194], ["Ga", 0.5, 0.5, 0.2194], ["Ga", 0.6667, 0.8333, 0.2194], ["Ga", 0.5, 0.0, 0.2194], ["Ga", 0.6667, 0.3333, 0.2194], ["Ga", 0.8333, 0.6667, 0.2194], ["Ga", 0.8333, 0.1667, 0.2194], ["N", 0.1667, 0.6667, 0.2329], ["N", 0.3333, 1.0, 0.2329], ["N", 0.1667, 0.1667, 0.2329], ["N", 0.3333, 0.5, 0.2329], ["N", 0.5, 0.8333, 0.2329], ["N", 0.5, 0.3333, 0.2329], ["N", 0.6667, 0.6667, 0.2329], ["N", 0.8333, 1.0, 0.2329], ["N", 0.6667, 0.1667, 0.2329], ["N", 0.8333, 0.5, 0.2329], ["N", 0.0, 0.8333, 0.2329], ["N", 1.0, 0.3333, 0.2329], ["H", 0.3333, 1.0, 0.2544], ["H", 0.1667, 0.1667, 0.2544], ["H", 0.3333, 0.5, 0.2544], ["H", 0.5, 0.8333, 0.2544], ["H", 0.6667, 0.6667, 0.2544], ["H", 0.6667, 0.1667, 0.2544], ["H", 0.8333, 0.5, 0.2544], ["H", 0.0, 0.8333, 0.2544], ["H", 1.0, 0.3333, 0.2544], ["O", 0.5622, 0.0602, 0.8574], ["N", 0.0165, 0.5777, 0.7743], ["O", 0.1769, 0.554, 0.7271], ["O", 0.7087, 0.0433, 0.7221], ["Si", 0.8447, 0.1991, 0.8907], ["O", 0.5241, 0.5622, 0.7268], ["Al", 0.0194, 0.1722, 0.6889], ["Si", 0.8156, 0.9998, 0.7346], ["N", 0.6847, 0.1468, 0.9084], ["Al", 0.2772, 0.3864, 0.7708], ["Al", 0.3219, 0.5755, 0.8507], ["O", 0.2363, 0.5172, 0.7747], ["Al", 0.7596, 0.9106, 0.8617], ["O", 0.2931, 0.1401, 0.6308], ["N", 0.4253, 0.5529, 0.8823], ["N", 0.4055, 0.3576, 0.6724], ["N", 0.7498, 0.5776, 0.7371], ["N", 0.3942, 0.7673, 0.8632], ["O", 0.52, 0.4932, 0.9643], ["O", 0.2311, 0.3628, 0.6324], ["O", 0.8548, 0.4768, 0.9171], ["O", 0.9655, 0.236, 0.9128], ["O", 0.1016, 0.787, 0.9611], ["O", 0.8275, 0.5415, 0.8156], ["Al", 0.0148, 0.3643, 0.8415], ["O", 0.9733, 0.2402, 0.8163], ["O", 0.6093, 0.7518, 0.9492], ["Al", 0.2519, 0.3915, 0.8919], ["O", 0.9762, 0.0502, 0.6275], ["Si", 0.1705, 0.5095, 0.6946], ["Al", 0.7935, 0.6181, 0.8441], ["Si", 0.1485, 0.1245, 0.9504], ["O", 0.458, 0.0297, 0.769], ["Al", 0.5997, 0.5295, 0.7598], ["O", 0.2818, 0.6252, 0.6284], ["O", 0.9283, 0.6485, 0.8699], ["O", 0.6839, 0.6824, 0.6817], ["O", 0.9323, 0.808, 0.9115], ["O", 0.0568, 0.7669, 0.8184], ["O", 0.8462, 0.0872, 0.8693], ["O", 0.8587, 0.0448, 0.6753], ["O", 0.5776, 0.298, 0.8897], ["Al", 0.9824, 0.118, 0.7963], ["Si", 0.6978, 0.674, 0.7167], ["O", 0.4068, 0.9609, 0.7159], ["O", 0.9856, 0.102, 0.7246], ["Si", 0.9689, 0.8144, 0.8789], ["O", 0.052, 0.7049, 0.7263], ["O", 0.2075, 0.4453, 0.9228], ["O", 0.6503, 0.8212, 0.8899], ["O", 0.4222, 0.8878, 0.8136], ["Al", 0.9699, 0.5334, 0.8903], ["Si", 0.0554, 0.6985, 0.6931], ["Al", 0.7024, 0.8241, 0.7727], ["O", 0.3612, 0.0884, 0.6765], ["O", 0.3864, 0.5526, 0.8204], ["O", 0.3523, 0.7009, 0.965], ["N", 0.6398, 0.2744, 0.9552], ["Si", 0.1774, 0.6674, 0.6424], ["Si", 0.8333, 0.0108, 0.643], ["N", 0.2387, 0.0393, 0.7343], ["N", 0.5103, 0.5762, 0.6334], ["O", 0.2919, 0.1481, 0.9634], ["O", 0.5499, 0.8335, 0.7718], ["Si", 0.297, 0.978, 0.7611], ["Si", 0.6356, 0.6152, 0.9455], ["Al", 0.6804, 0.3836, 0.9227], ["Al", 0.5116, 0.437, 0.8815], ["Al", 0.0323, 0.3275, 0.9436], ["O", 0.2379, 0.8353, 0.632], ["O", 0.7968, 0.6803, 0.9601], ["O", 0.3317, 0.2842, 0.8831], ["Al", 0.2498, 0.0903, 0.8913], ["O", 0.1536, 0.8663, 0.6856], ["N", 0.741, 0.3506, 0.632], ["N", 0.792, 0.6473, 0.6311], ["O", 0.1139, 0.2445, 0.9632], ["O", 0.7755, 0.1169, 0.6298], ["Al", 0.1542, 0.1471, 0.7403], ["O", 0.0618, 0.3466, 0.6888], ["O", 0.6256, 0.524, 0.9161], ["O", 0.6444, 0.8884, 0.8341], ["N", 0.5643, 0.98, 0.9604], ["O", 0.1705, 0.4158, 0.8614], ["N", 0.41, 0.7666, 0.9169], ["Al", 0.3903, 0.4326, 0.706], ["Al", 0.9265, 0.6546, 0.7526], ["Al", 0.5254, 0.536, 0.8135], ["O", 0.1457, 0.6593, 0.9027], ["O", 0.654, 0.6595, 0.7888], ["O", 0.2835, 0.7848, 0.7643], ["Al", 0.214, 0.6022, 0.9358], ["O", 0.9048, 0.3533, 0.8719], ["O", 0.4786, 0.8987, 0.6695], ["Si", 0.4965, 0.8141, 0.9477], ["O", 0.2148, 0.9819, 0.7884], ["O", 0.2765, 0.3293, 0.7328], ["N", 0.3695, 0.0166, 0.8961], ["O", 0.9049, 0.6069, 0.6791], ["Si", 0.485, 0.724, 0.8898], ["O", 0.9962, 0.9814, 0.812], ["O", 0.018, 0.5794, 0.628], ["O", 0.1168, 0.9455, 0.8716], ["O", 0.4515, 0.4193, 0.7814], ["O", 0.0092, 0.9765, 0.9624], ["O", 0.1528, 0.1378, 0.6803], ["N", 0.7479, 0.8255, 0.7336], ["Si", 0.2831, 0.9837, 0.7046], ["Si", 0.5113, 0.9073, 0.8419], ["Si", 0.4431, 0.8809, 0.7802], ["N", 0.1536, 0.6337, 0.677], ["Si", 0.6757, 0.6793, 0.6471], ["O", 0.1489, 0.112, 0.9173], ["Al", 0.3086, 0.8235, 0.8935], ["O", 0.5226, 0.0814, 0.6281], ["O", 0.9556, 0.8058, 0.7712], ["O", 0.0619, 0.5349, 0.8305], ["Al", 0.3893, 0.9659, 0.6523], ["Si", 0.0507, 0.8838, 0.7984], ["O", 0.6064, 0.5144, 0.8461], ["N", 0.0735, 0.4896, 0.9609], ["Si", 0.9938, 0.5992, 0.8092], ["O", 0.8357, 0.1907, 0.9604], ["Al", 0.9709, 0.8084, 0.9464], ["Al", 0.8482, 0.5315, 0.6462], ["Si", 0.2973, 0.1891, 0.6631], ["Si", 0.5405, 0.1256, 0.8877], ["Si", 0.6781, 0.1891, 0.6449], ["Al", 0.5712, 0.0086, 0.6985], ["O", 0.6602, 0.1663, 0.6777], ["O", 0.8405, 0.7997, 0.857], ["O", 0.837, 0.0138, 0.7707], ["O", 0.1394, 0.2064, 0.7747], ["Si", 0.6792, 0.1471, 0.9459], ["O", 0.3248, 0.526, 0.683], ["Si", 0.1685, 0.6012, 0.76], ["Si", 0.365, 0.4627, 0.6519], ["O", 0.7117, 0.8465, 0.6341]]}, "definitions": "The barrier for holes is the channel's valence edge less the insulator's, and that for electrons is the insulator's conduction edge less the channel's. By our own rule, the glass's valence edge passes over one filled level for every 20 anions, which in oxides usually puts it 0.2 to 0.7 eV under the highest, and with nitrogen can put it further. Its conduction edge passes over up to as many empty levels that are spread over fewer than ten atoms.", "run_times": ["r²SCAN and HSE06 on the channel's crystal (4 atoms): 11 s on 16 vCPUs (Intel Xeon).", "melt, quench and vibrations of the glass with PET-MAD, 6 runs (124 atoms): 2,225 to 3,241 s each on 4 vCPUs (AMD EPYC).", "r²SCAN relaxation of the glass in the DFT code, 6 runs (124 atoms): 115 to 308 s each on 16 vCPUs (AMD EPYC, Intel Xeon).", "levels of the glass in the DFT code, once with HSE06 and twice with dielectric-dependent PBE0, 6 runs (124 atoms): 202 to 381 s each on 16 vCPUs (AMD EPYC, Intel Xeon).", "melt and quench of the insulator on the channel with PET-MAD, 10 runs (306 atoms): 886 to 4,164 s each on 16 vCPUs (AMD EPYC, Intel Xeon).", "r²SCAN relaxation of the stack in the DFT code, 10 runs (396 atoms): 277 to 1,438 s each on 16 vCPUs (AMD EPYC, Intel Xeon)."]}